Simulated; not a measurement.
{"formula": "Be2SnSiAs4", "space_group": "I-4", "property": "point defect", "of": {"defect": "P on Si's site"}, "method": {"name": "HSE06 supercell at one k-point, with the atoms held where r²SCAN left them after a search in PBEsol, and corrected for its size", "program": "VASP 6.6.1, with our DFT code for the band gap and the permittivities, our DFT code for the step to the valence-band top, and pydefect 0.10.1 for the correction", "known_error": "Twenty donors' levels were 0.13 eV from measured ones on average, but the eight deeper than 0.1 eV were 0.3 off and the worst 1.2. Any check of this hybrid's levels against measurement, here or in the notes, used r²SCAN's step from the supercell's highest filled level to the valence-band top. None was repeated with the hybrid's own step, which is used here. That step is calculated in our DFT code, and is taken to be the same in VASP."}, "notes": ["Charges from +1 to −1 were calculated, in a supercell of 48 atoms whose images lie 10.2 Å apart. There, at one mean-value k-point, away from Γ, VASP relaxed nine defect structures with PBEsol, and then, with r²SCAN, the best at each charge that the defect held. A relaxation stops, often at its first step in the second functional, once it is predicted to gain under 4 meV more in the first or 8 meV in the second, and that gain is counted. One that runs out of steps may have up to 50 meV left. The size correction (after Kumagai and Oba) uses a static permittivity of 12.0 to 12.1 by axis.", "Only the nearest neighbours are listed, so longer bonds may be left out.", "The remaining notes are on the crystal's structure and ground state.", "With spin–orbit coupling a gap in r²SCAN is usually too narrow, so it needn't be nearer the real one than the gap without."], "values": {"host_band_gap_eV": 1.31, "stable_charges": [1, 0], "transition_levels": [{"charges": "+1/0", "above_valence_band_eV": 1.04, "below_conduction_band_eV": 0.28}]}, "structure": {"cell": {"a": 5.475, "c": 10.974}, "sites": [["Be", "2a", 0, 0, 0], ["Be", "2c", 0, 0.5, 0.25], ["Sn", "2b", 0, 0, 0.5], ["Si", "2d", 0, 0.5, 0.75], ["As", "8g", 0.2164, 0.23, 0.1322]], "relaxed_in": "r²SCAN", "starting_structure": "a calculated one from the Open Quantum Materials Database"}, "ground_state": {"method": "r²SCAN", "program": "our DFT code", "energy_above_hull_meV_per_atom": 14, "magnetic_order": "none"}, "notes_on_the_results": {"notes": ["VASP then ran HSE06 on three of the defect's structures and on the perfect cell, with the atoms held. Those are the states that were stable in r²SCAN or might become so, and the hybrid hasn't tested any other charge. The valence-band top is the perfect cell's highest level, moved by HSE06's own step from its k-point to the true top, and the gap of 1.3 eV is HSE06's by our DFT code. These values leave out spin–orbit coupling, which narrows the ground state's gap by 0.10 eV. The step from the perfect cell's highest filled level to the valence-band top is 0.60 eV, by two HSE06 runs in our DFT code on r²SCAN's structures: the perfect supercell at its one k-point, and the crystal's own cell on a k-mesh. Having only one k-point shifts that level, usually downwards through the exact exchange, and counting the step from it cancels that error.", "As the Fermi level rises through the gap, the defect's charge goes from +1 to 0. (+1/0) lies 1.04 eV above the valence-band top and 0.28 eV below the conduction-band bottom. No negative state was found to be stable in the gap (though the crossing (0/−1) lies only 0.03 eV inside the conduction band).", "Counting from the valence-band top, the study from r²SCAN's energies, in the same gap, has (+1/0) at 0.97 eV; (0/−1) at 1.30 eV. Not all of that study's levels are settled.", "At a charge of +1, it has 4 As at 2.37 Å, where Si had 4 As at 2.38 Å. At a charge of 0, with one unpaired electron and 59% of the atoms' spin on two As and one P, it has 4 As at 2.41 to 2.45 Å, where Si had 4 As at 2.38 Å.", "The remaining notes are on the crystal's structure and ground state.", "At its size, the gap in r²SCAN is typically 20 to 40% too narrow, by our tests, and can be under half the real one."]}, "run_times": {"this_property": ["Our DFT code, r²SCAN single point (8 atoms, 75 k-points): 7 s on 4 vCPUs (AMD EPYC).", "Our DFT code, HSE06 single point with band energies (8 atoms, 5×5×5 k-mesh, bands at 4 k-points): 92 s on 16 vCPUs (AMD EPYC).", "Our DFT code, r²SCAN single point with band energies (8 atoms, 128 k-points, bands at 4 k-points): 9 s on 4 vCPUs (AMD EPYC).", "Our DFT code, r²SCAN DFPT Γ-point phonons, permittivity and Born charges with their ground state (8 atoms, 128 k-points, 432-point k-mesh for the density and further k-points of its own for the field's response): 82 s on 16 vCPUs (AMD EPYC).", "pydefect, finite-size charge corrections, 11 runs: 2 to 3 s each on 4 vCPUs, summing to 27 s.", "Our DFT code, HSE06 single point of the perfect supercell for the step to the valence-band top (48 atoms, 1 k-point): 8 s on 16 vCPUs (Intel Xeon).", "Our DFT code, HSE06 single point with band edges for the step to the valence-band top (8 atoms, 125 k-points): 8 s on 16 vCPUs (Intel Xeon).", "Its runs, timed or not, include those on the perfect crystal, and the semilocal search for the defect's structures."]}}